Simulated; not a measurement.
{"formula": "BaGe2F6", "space_group": "C2/c", "property": "Bader charges", "method": {"name": "r²SCAN, with Bader's analysis of the density", "program": "our DFT code", "known_error": "In our tests on over 100 crystals, our DFT code's and VASP's mean charges of an element differed by 0.01 e in the median, and by about 0.3 e at most, in perchlorates, where our DFT code's match a calculation with all the electrons."}, "notes": ["A Bader charge is not an oxidation state: in a salt it's usually smaller, and in an alloy it also counts how the atoms share the space.", "Our own script averages the atoms' charges, and gives any maximum of the density on a bond between two like atoms of a non-metal or metalloid to those atoms.", "The remaining notes are on the crystal's structure and ground state.", "The gap of a halide in r²SCAN is typically 25 to 35% too narrow, by our tests."], "structure": {"cell": {"a": 11.39, "b": 9.352, "c": 7.4, "beta": 130.69}, "sites": [["Ba", "4e", 0, 0.1603, 0.25], ["Ge", "8f", 0.1733, 0.4115, 0.8318], ["F", "8f", 0.1209, 0.0748, 0.0394], ["F", "8f", 0.1893, 0.3947, 0.4345], ["F", "8f", 0.2439, 0.3528, 0.1241]], "relaxed_in": "r²SCAN", "starting_structure": "a calculated one from the Alexandria database"}, "values": {"mean_charges_e": {"Ba": 1.77, "Ge": 1.48, "F": -0.79}, "mean_basin_volumes_Å3": {"Ba": 25.2, "Ge": 18.6, "F": 14.5}}, "ground_state": {"method": "r²SCAN", "program": "our DFT code", "energy_above_hull_meV_per_atom": 103, "magnetic_order": "none"}, "notes_on_the_results": {"notes": ["The remaining notes are on the crystal's structure and ground state.", "Another structure of this formula, one from Alexandria in space group C2/c too but with its atoms arranged differently, lies 42 meV per atom below the crystal."]}, "run_times": {"this_property": ["Our DFT code, r²SCAN single point with Bader charges (18 atoms, 5×5×5 k-mesh): 11 s on 16 vCPUs (AMD EPYC)."]}}